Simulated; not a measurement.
{"formula": "CsAgZrS3", "space_group": "P2_1/m", "property": "refractive index and optical absorption", "method": {"name": "r²SCAN+rVV10 by independent particles, moved to HSE06's gap, without excitons, local fields, phonons or spin–orbit coupling", "program": "dft", "known_error": "In our tests on 54 crystals with direct gaps over 1.2 eV, it missed the refractive index measured below the gap by 3% on average, while Abbe numbers were about a quarter too high, and absorption near the edge was often only half the measured."}, "notes": ["The onsets share the error of HSE06's gap. In our tests on nine compounds of Cu with an early transition metal, HSE06 was usually too wide, by 0.3 eV on average, and in two such oxides of Ag it was within 0.25.", "The remaining notes are on the crystal's structure and ground state.", "r²SCAN+rVV10 puts Cu's and Ag's filled d levels too high, so such a compound's gap is typically 0.6 to 1.1 eV too narrow, and can close."], "caution": "Some of these results are doubtful; see the notes after them.", "structure": {"cell": {"a": 8.736, "b": 3.873, "c": 9.875, "beta": 112.92}, "sites": [["Cs", "2e", 0.2464, 0.25, 0.2728], ["Ag", "2e", 0.0703, 0.25, 0.6083], ["Zr", "2e", 0.6859, 0.25, 0.1526], ["S", "2e", 0.1284, 0.25, 0.876], ["S", "2e", 0.5244, 0.25, 0.8671], ["S", "2e", 0.7503, 0.25, 0.4246]], "relaxed_in": "r²SCAN+rVV10", "starting_structure": "a calculated one from the Alexandria database"}, "values": {"refractive_index_at_long_wavelengths": 2.47, "electronic_permittivity": 6.09, "refractive_index_at_589_nm": 2.71, "refractive_index_at_589_nm_by_polarisation": {"at 18° from a": 2.48, "along b": 2.79, "at 41° from c": 2.85}, "birefringence_at_long_wavelengths": 0.237, "birefringence_at_589_nm": 0.368, "abbe_number": null, "onset_of_direct_absorption_at_1_per_μm_eV": 2.34, "onset_above_band_gap_eV": 0.69, "onset_of_direct_absorption_at_10_per_μm_eV": 2.99, "direct_absorption_at_589_nm_per_μm": 0.61, "efficiency_of_an_ideal_solar_cell_0.5_μm_thick_by_direct_absorption_percent": 14.6}, "ground_state": {"method": "r²SCAN+rVV10", "program": "dft", "energy_above_hull_meV_per_atom": 0, "magnetic_order": "none"}, "notes_on_the_results": {"notes": ["Every transition is moved up by 0.58 eV, which makes the least direct gap 1.77 eV, as in HSE06. The band gap in HSE06 is 1.66 eV, and without phonons nothing is absorbed between the two.", "The transition across r²SCAN+rVV10's least direct gap, at Γ, is forbidden or nearly so: its Kane energy 2|p|²/m is under 0.01 eV. The first transition at that point whose mean Kane energy is 1 eV or more lies 1.21 eV higher.", "Direct absorption that is under 1 per μm, but can still matter in a thick piece, begins at the least direct gap of 1.77 eV.", "Some polarisation reaches 1 per μm at 2.04 eV, and at 2.66 eV all of them do, a spread of 0.62 eV. The first polarisation lies along b and the last at 17° from a, 90° apart. In between, the strongest absorption falls back to 1.0 per μm, at 2.24 eV.", "Up to 9 eV, the mean ε₂, smoothed by 0.1 eV, has peaks of 8.0 at 3.9 eV and 6.6 at 5.8 eV.", "Light of 589 nm lies above the direct gap, so the index there is the real part of a complex one, which we haven't tested and which can change fast with the wavelength. The mean index rises by 0.2739 from 656 to 486 nm, for an Abbe number of 6.2, which doesn't count, since the crystal absorbs at or near those wavelengths.", "Sunlight (AM1.5G) offers 23.8 mA/cm² above the band gap of 1.66 eV, of which a film 500 nm thick on a mirror, with no reflection at its front, absorbs 11.9 by direct transitions. With only the radiative loss of a perfect absorber with that gap, a film's efficiency would be 14.6%."]}, "run_times": {"this_property": ["HSE06 single point with band energies (12 atoms, 63 k-points, bands at 4 k-points): 47 s on 16 vCPUs (Intel Xeon).", "r²SCAN+rVV10 single point with independent-particle optics (12 atoms, 60 k-points, 30-point k-mesh for the optics, 124 bands, k·p interpolation between the k-points): 1.7 min on 4 vCPUs (Intel Xeon).", "r²SCAN+rVV10 single point with independent-particle optics (12 atoms, 60 k-points, 1 k-point for the optics, 29 empty bands): 52 s on 4 vCPUs (Intel Xeon).", "Together these used 23 vCPU-minutes."]}}